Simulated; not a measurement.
{"formula": "Ti5VIr2", "space_group": "P-4m2", "property": "magnetic ground state among collinear orders", "method": {"name": "r²SCAN", "program": "dft", "known_error": "On metals of V to Ni other than oxides and halides in our tests, it told rightly whether a magnet has a net moment or is an antiferromagnet in 82 of 96, made strong magnets' net moments 14% too large on average, and gave moments to 13 of 22 that have no magnetic order. Its competing phases and elements may have used any of our builds. Put on one zero, their energies agreed within 0.13 meV per atom in nine of ten, but about one magnetic run in fifty ended in another state."}, "notes": ["The moments are spins alone, and a site's is that within a sphere whose radius is about 0.4 of its atom's shortest bond.", "A label such as Ti2 counts that element's sites, in the structure's order.", "The values with spin–orbit coupling rest on a further run, with no atom moved and the spins started along c. All the others leave it out.", "Plain r²SCAN's moments in the antiferromagnetic metals that we tested were about right where the measured ones are large, but 1 to 2 μB too high where those are about 2 μB or less. Plain r²SCAN also gives moments, small or large, to many metals that have no magnetic order."], "caution": "Some of these results are doubtful; see the notes after them.", "structure": {"cell": {"a": 4.99, "c": 4.905}, "sites": [["Ti", "1a", 0, 0, 0], ["Ti", "4k", 0.2493, 0.5, 0.2506], ["V", "1d", 0, 0, 0.5], ["Ir", "2g", 0, 0.5, 0.7475]], "relaxed_in": "r²SCAN", "starting_structure": "a calculated one from the Open Quantum Materials Database"}, "values": {"magnetic_order": "antiferromagnetic", "kind_of_order_is_decided_in_this_method": true, "net_moment_μB_per_formula_unit": 0.0, "site_moments_μB": {"Ti2": [0.31, -0.31], "V": [0.73, -0.73]}, "with_spin_orbit": {"sizes_of_spin_moments_μB": {"Ti": {"from": 0.0, "to": 0.29}, "V": 0.71}}, "without_it_on_the_same_k_points": {"sizes_of_spin_moments_μB": {"Ti": {"from": 0.0, "to": 0.3}, "V": 0.72}}, "list_of_orders": [{"order": "the ground state's order (spins opposed in half of the Ti2–Ti2 pairs at 3.01 Å, all of the Ti2–V pairs at 3.05 Å and all of the V–V pairs at 4.87 Å)", "energy_meV_per_magnetic_atom": -16.5}, {"order": "spins opposed in none of the Ti2–Ti2 pairs at 3.01 Å, half of the Ti2–V pairs at 3.05 Å and all of the V–V pairs at 4.87 Å", "energy_meV_per_magnetic_atom": -2.6}, {"order": "spins opposed in none of the Ti2–Ti2 pairs at 3.01 Å, all of the Ti2–V pairs at 3.05 Å and none of the V–V pairs at 4.87 Å (0.4 μB on V)", "energy_meV_per_magnetic_atom": 0}]}, "ground_state": {"method": "r²SCAN", "program": "dft", "energy_above_hull_meV_per_atom": 38}, "notes_on_the_results": {"notes": ["By their coarse meshes of k-points, the list's energies can be several meV off.", "Spins are opposed in all of the V–V pairs at 4.90 Å and in none at 4.99 Å. The spins form alternating (001) layers, 4.9 Å apart.", "This is the lowest state found from 16 collinear starts. The list's distances and energies, per V, are from rougher runs with fewer k-points, on the structure relaxed from parallel spins. With the two compared states relaxed and with the full k-points, this state lies 22 meV per V below the state that parallel spins led to. Some spins of a parallel start turned over by themselves, so there is no relaxed parallel state to compare with. The list leaves out further states, from +1.0 up."]}}